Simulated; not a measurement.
{"formula": "Y2(CN2)3", "space_group": "R-3c", "property": "point defect", "of": {"defect": "interstitial N"}, "method": {"name": "DD-RSH-CAM supercell at one k-point, with the atoms held where r²SCAN left them after a search in PBEsol, and corrected for its size", "program": "VASP 6.6.1, with our DFT code for the band gap and the permittivities, and pydefect 0.10.1 for the correction"}, "notes": ["Charges from +1 to −3 were calculated, in a supercell of 66 atoms whose images lie 10.6 Å apart. There, at one mean-value k-point, away from Γ, VASP relaxed 16 defect structures with PBEsol, and then, with r²SCAN, the best at each charge that the defect held. A relaxation stops, often at its first step in the second functional, once it is predicted to gain under 4 meV more in the first or 8 meV in the second, and that gain is counted. One that runs out of steps may have up to 50 meV left. The size correction (after Kumagai and Oba) uses a static permittivity of 6.0 to 12.7 by axis.", "Each charge's spin was chosen at a k-point that splits degenerate levels, and in PBEsol unless another came close there, so a higher one may be the true one. Only its likeliest places were calculated, so a lower one may have been missed. Only the nearest neighbours are listed, so longer bonds may be left out.", "The remaining notes are on the crystal's structure and ground state.", "The gap in r²SCAN is typically 20 to 30% too narrow, by our tests."], "caution": "Some of these results are doubtful; see the notes after them.", "values": {"host_band_gap_eV": 6.74, "stable_charges": [1, -1, -2, -3], "transition_levels": [{"charges": "+1/-1", "above_valence_band_eV": 3.7, "below_conduction_band_eV": 3.04}, {"charges": "-1/-2", "above_valence_band_eV": 6.09, "below_conduction_band_eV": 0.65}, {"charges": "-2/-3", "above_valence_band_eV": 6.21, "below_conduction_band_eV": 0.53}]}, "structure": {"cell": {"a": 6.451, "c": 29.738}, "sites": [["Y", "12c", 0, 0, 0.1635], ["C", "18e", 0.2926, 0, 0.25], ["N", "36f", 0.0065, 0.4143, 0.9553]], "relaxed_in": "r²SCAN", "starting_structure": "a calculated one from the Materials Project"}, "ground_state": {"method": "r²SCAN", "program": "our DFT code", "energy_above_hull_meV_per_atom": 7, "magnetic_order": "none"}, "notes_on_the_results": {"notes": ["VASP then ran DD-RSH-CAM on five of the defect's structures and on the perfect cell, with the atoms held. Those are the states that were stable in r²SCAN or might become so, and the hybrid hasn't tested any other charge. The valence-band top is the perfect cell's highest level, moved by r²SCAN's step from its k-point to the true top, and the gap of 6.7 eV is DD-RSH-CAM's by our DFT code. DD-RSH-CAM's share of exact exchange falls from 100% at short range to 28% at long range, which is the inverse of the crystal's electronic permittivity, and is half way between at 0.4 Å.", "As the Fermi level rises through the gap, the defect's charge goes from +1 to −1, then −2, then −3. (+1/−1) lies 3.70 eV above the valence-band top and 3.04 eV below the conduction-band bottom. It takes more than one electron at once (negative U), and there the charge 0 lies 0.59 eV higher. (−1/−2) lies 6.09 eV above the valence-band top and 0.65 eV below the conduction-band bottom. (−2/−3) lies 6.21 eV above the valence-band top and 0.53 eV below the conduction-band bottom.", "Counting from the valence-band top, the study from r²SCAN's energies, in HSE06's gap of 5.2 eV, has (+1/−1) at 2.74 eV; (−1/−3) at 4.88 eV. That puts (+1/−1) 2.48 eV and (−1/−3) 0.34 eV below HSE06's conduction-band bottom.", "At a charge of −3, it has 2 Y at 2.04 Å, and 2 N atoms have moved 0.8 to 0.9 Å away from it. At a charge of −2, with one unpaired electron and 85% of the atoms' spin on one N, it has 2 Y at 2.19 Å and 1 N at 2.44 Å, and one N atom has moved 0.9 Å away from it. At a charge of −1, it has 1 C at 1.37 Å, and one N atom has moved 0.8 Å away from it. At a charge of +1, it has 1 N at 1.11 Å, and one N atom has moved 2.1 Å towards it.", "At a charge of +1, DD-RSH-CAM leaves a force of 2.7 eV/Å, net of any in the perfect cell, on an atom, so that state might gain up to some tenths of an eV by relaxing.", "The charge −2 is stable by only 0.06 eV, which is within this method's error, so it may not be stable at all.", "The remaining notes are on the crystal's structure and ground state.", "The crystal lies 7 meV per atom above another structure of this formula, one built by analogy with a form of Tm₂C₃N₆, in space group C2/m."], "on_the_method": {"known_error": "This sort of defect wasn't checked systematically, but donors' levels deeper than 0.1 eV were 0.4 eV from measured ones on average, and anion vacancies' 0.2 eV."}}, "run_times": {"this_property": ["Our DFT code, r²SCAN DFPT permittivity and Born charges with their ground state (22 atoms, 36 k-points, further k-points of its own for the field's response): 16 s on 16 vCPUs (AMD EPYC).", "Our DFT code, RPA@r²SCAN dielectric matrix at one q-point with its ground state (22 atoms, 4 k-points, 1,491 empty bands, 150 eV screening cutoff): 36 s on 16 vCPUs (AMD EPYC).", "Our DFT code, DD-RSH-CAM single point (22 atoms, 25 k-points): 44 s on 16 vCPUs (AMD EPYC).", "Our DFT code, DD-RSH-CAM's screened stand-in single point with band energies (22 atoms, 25 k-points, bands at 4 k-points): 71 s on 16 vCPUs (AMD EPYC).", "Our DFT code, r²SCAN single point (22 atoms, 36 k-points): 7 s on 4 vCPUs (AMD EPYC).", "Our DFT code, HSE06 single point with band energies (22 atoms, 25 k-points, bands at 4 k-points): 77 s on 16 vCPUs (AMD EPYC).", "Our DFT code, r²SCAN single point with band energies (22 atoms, 64 k-points, bands at 4 k-points): 10 s on 4 vCPUs (AMD EPYC).", "Our DFT code, r²SCAN DFPT Γ-point phonons, permittivity and Born charges with their ground state (22 atoms, 36 k-points, further k-points of its own for the field's response): 47 s on 16 vCPUs (Intel Xeon).", "pydefect, finite-size charge corrections, 24 runs: 2 to 3 s each on 4 vCPUs, summing to 51 s.", "Its runs, timed or not, include those on the perfect crystal, and the semilocal search for the defect's structures."]}}